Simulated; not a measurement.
{"formula": "PbZrO3", "space_group": "Amm2", "property": "barrier to an ion's migration", "of": {"ion": "O", "charge": -2, "mechanism": "vacancy", "path": "the easiest"}, "method": {"name": "r²SCAN in a supercell, on paths from nudged elastic bands in the learned potential PET-MAD", "program": "The DFT code, with UPET 0.3.1 and ASE 3.30 for the paths", "known_error": "For doubly charged ions in crystals without moments we have compared only four barriers with measurements, which plain r²SCAN missed by 0.1 to 0.3 eV, three of them too low."}, "notes": ["The barrier is the least energy, above the lowest form of one isolated vacancy, at which the hops that were found join into an endless path. The energy to make the vacancy, its binding to other defects, and zero-point motion are left out.", "The supercell has 80 atoms and repeats every 11.8 Å, with the crystal's lattice held. The vacancy is made by removing O²⁻, against a uniform background charge, so no polaron goes with it.", "The potential's own figures and the size corrections come from structures that the learned potential PET-MAD relaxed and DFT didn't. The potential was trained on r²SCAN, and has no notion of charge.", "Each energy has its own size correction, for the strain between the defect and its periodic copies, which the potential finds in a cell of 320 atoms. By a sum over point charges, the charge's interaction with its copies makes the barrier too high by about 0.4 eV divided by the static permittivity, which wasn't calculated.", "An element's sites are numbered in the order in which the structure lists them.", "The search follows a limited number of forms and hops, and can miss a lower path.", "Fixed settings of the search for hops, unless a run says otherwise: BFGS relaxes the defect's forms to 0.015 eV/Å or for 150 steps, whichever comes first. Each hop is first relaxed halfway along, in up to 5 of the roomiest ways past the atoms in between. Only hops that may bear on a barrier, and a few more, get a band, by one of those ways. Another way gets one only if its middle lies below that band's top, so a lower way can be missed. A band starts with 5 to 9 images between its ends, and has springs of 1 eV/Å² and the improved tangent. FIRE moves it to 0.3 eV/Å or for 25 steps, and then, with its top image climbing and looser limits for the others, to 0.04 eV/Å or for 80 steps. A band that passes a resting place is split there. A top image that hasn't settled is then moved on its own, by BFGS. A hop is given up if its ends relax to other places, if over 0.12 eV/Å is left on its top image, or if an atom jumps over 2.2 Å between images. In a larger cell BFGS relaxes each form and saddle to 0.01 eV/Å or for 110 steps, with a saddle kept from moving along its band. Any band still running 120 minutes into the search is stopped, and so is any relaxation at 180 minutes.", "Fixed settings of DFT's correction of a hop: it takes up to 10 quasi-Newton steps, which start from the potential's force constants and move no atom over 0.2 Å. They end once the next is predicted to change the energy by under 0.02 eV, or 0.06 after the last that is allowed, and that change is added. A saddle whose first forces reach 0.15 eV/Å (rms) is also tested by a step off it, if any step is left.", "The values leave out spin–orbit coupling.", "The remaining notes are on the crystal's structure and ground state.", "A real form can lie above another if it is made at high pressure or temperature. DFT can also misrank two forms, as r²SCAN puts rutile above anatase, and hcp Co above bcc.", "The gap in r²SCAN is typically 20 to 30% too narrow, by our tests.", "With spin–orbit coupling a gap in r²SCAN is usually too narrow, so it needn't be nearer the real one than the gap without."], "caution": "Some of these results are doubtful; see the notes after them.", "structure": {"cell": {"a": 4.134, "b": 5.894, "c": 6.024}, "sites": [["Pb", "2a", 0, 0, 0], ["Zr", "2b", 0.5, 0, 0.4408], ["O", "2a", 0, 0, 0.389], ["O", "4e", 0.5, 0.2342, 0.1516]], "relaxed_in": "r²SCAN", "starting_structure": "a calculated one from the Materials Project"}, "values": {"barrier_eV": 0.5, "path_crosses_the_crystal": "along c", "hops_calculated_in_DFT": [{"between": "O2 and O2", "length_Å": 3.02, "direction": "in the bc plane", "saddle_above_the_lowest_form_eV": 0.5}], "energy_above_the_lowest_form_eV": {"O2": 0.0, "O1": 0.19}, "neighbours_of_the_moving_ion": {"at_the_limiting_saddle": "1 Zr at 2.03 Å and 2 Pb at 2.23 to 2.31 Å", "nearest_other_atom_there": "O at 2.68 Å", "nearest_Zr_there_had_they_not_moved": "1.82 Å", "nearest_Zr_when_it_is_on_its_lattice_site": "2 at 2.02 to 2.22 Å"}, "size_correction_in_the_barrier_eV": 0.03, "by_the_learned_potential_alone": {"barrier_eV": 0.62, "energies_along_the_limiting_hop_without_size_correction_eV": [0.05, 0.12, 0.41, 0.59, 0.3, 0.17, 0.01], "limiting_hop_bows_by_Å": 0.4}}, "ground_state": {"method": "r²SCAN", "program": "dft", "energy_above_hull_meV_per_atom": 41, "magnetic_order": "none"}, "notes_on_the_results": {"notes": ["In PET-MAD the perfect supercell is slightly unstable: relaxed from small random shifts, its atoms end up to 0.28 Å from their sites, and its energy falls by 5.6 meV per atom, or 0.45 eV in all. The hops are those of the distorted supercell, with one of each kind standing for the rest, though sites that should be alike differ by 0.05 eV.", "As the potential relaxes it, without DFT, the vacancy is lowest at O2. It is 0.23 eV higher at O1.", "On the potential's vacancy and saddle, r²SCAN found forces of 0.08 eV/Å (rms). Relaxing them in r²SCAN moved atoms by up to 0.09 Å. That took 1 step for the vacancy and 1 step for the saddle.", "Of 10 candidate hops, the potential has a finished band for 3. With no correction for the cell's size, it has the limiting hop's top at 0.59 eV. The lowest hops that this calculation left to the potential are one from O2 to O2, of 2.76 Å along b, with its top at 0.97 eV; one from O1 to O1, of 4.13 Å along a, at 4.63 eV by a path that bows 2.4 Å. Those with no finished band include one from O2 to O2, of 3.13 Å along b, whose roughly relaxed middle lies at 0.56 eV.", "Joining hops into one network in all three directions takes 0.52 eV without a size correction, by a calculation that rests partly on structures which only the potential PET-OMat relaxed.", "In the supercell the potential has 0.59 eV for the saddle that limits its own easiest path, and on the same structures, with no atom moved, a second potential, PET-OMat, has 0.51 eV.", "The remaining notes are on the crystal's structure and ground state.", "Another structure of this formula, a measured one (COD 2003071) in space group Pbam, lies 8 meV per atom below the crystal."]}, "run_times": {"this_property": ["The learned potential PET-MAD, relaxations and nudged elastic bands for a vacancy's hops, then single points of the smaller cell in PET-OMat (79 atoms, at least 3 paths, minima and saddles relaxed again with 319 atoms): 23 min on 16 vCPUs (Intel Xeon).", "The learned potential PET-MAD, finite-difference Hessian to precondition DFT's steps, 3 runs (79 atoms): 69 to 73 s each on 4 vCPUs (AMD EPYC), summing to 3.5 min.", "r²SCAN single point, 6 runs (79 atoms, 1 k-point, charged cell): 21 to 37 s each on 4 vCPUs (AMD EPYC), summing to 2.6 min.", "Together these used 6.5 vCPU-hours."]}}